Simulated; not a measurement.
{"material": "amorphous SiO₂/largely crystalline HfO₂ with an oxide layer of 75% P and 25% Ge", "family": "dipole layers between amorphous silica and largely crystalline hafnia", "design": {"dopant": "P", "codopant": "Ge", "share": 25}, "added_cations_1e14_per_cm2": {"Ge": 1.81, "P": 5.44}, "method": "Learned potentials made this structure. NEP89 quenched the two films, and PET-MAD relaxed them, and then, with every mass set to 25 u, melted the middle of the stack at 5000 K, held it at 3200 K for 4.5 ps, cooled it to 1400 K in 9 ps and then to 100 K, and relaxed it. r²SCAN at 500 eV (PAW, Γ point, dipole correction) then relaxed it for up to 12 steps, towards 0.12 eV/Å. Atoms tagged 0 stayed where the potentials put them, and those tagged 2 moved as one body. The undoped stacks' and crystalline oxides' values were calculated beforehand in the DFT code, with the same PAW files. A threshold shift is the vacuum step of a blank, which is the same stack with a layer of HfO₂, less this stack's. In trials with P alone, no chain of bonds joined the silica to the hafnia in 3 of 16 cells. The shift of such a cell is that of two separate faces with the oxide between them, and not of a bonded gate stack.", "check_against_measurements": "This method missed its check: for six elements, differences between mean shifts were 0.32 V off, where 0.25 was allowed and predicting no change gives 0.44. That supports a large change's direction, and not its size. The other quantities are unchecked. No measured shift was compared for Ge. No measured shift was compared for P.", "limits": "There is no silicon channel, gate metal or fixed charge, and the layer was put at the interface by hand. The potentials have no explicit long-range electrostatics. PET-MAD's energies favour large dipoles more than r²SCAN's do, so it probably exaggerates differences between layers. The slab's free faces can set its gap. The melt's height is fixed by an assumed volume for each oxide, which the added thickness mostly repeats.", "note": "This is one small glass. Its step scatters from glass to glass by 0.6 to 1.2 V, depending on the layer, so only the mean of many is a prediction. A state's shares are as the DFT code divides it among the atoms, and another division would give other shares.", "zero_of_the_shifts": "The blank only adds HfO₂ to HfO₂, which should shift nothing, yet its vacuum step lies 0.26 ± 0.05 V from that of the stack with no layer, for an unknown cause. So the zero of these shifts is unsure by about that much, and those from the blank were mostly more negative than the measured ones. This layer's mean shift is negative from the blank and positive from the stack with no layer, so the calculation doesn't show which way it moves a threshold.", "threshold_shift_of_all_cells_V": {"mean": -0.185, "standard_error": 0.107, "cells": 119, "mean_from_the_stack_with_no_layer": 0.08}, "r2SCAN": {"vacuum_step_hafnia_less_silica_eV": -0.73, "slab_gap_eV": 4.201, "highest_filled_state_shares": {"Si": 0.0, "O": 0.95, "Hf": 0.05, "P": 0.0, "Ge": 0.0}, "lowest_empty_state_shares": {"Si": 0.04, "O": 0.54, "Hf": 0.08, "P": 0.07, "Ge": 0.26}, "threshold_shift_V": -1.187, "largest_force_left_eV_per_angstrom": 1.176, "dopants": {"Ge": {"effective_coordination_number": 4.42, "oxygen_bond_angstrom": 1.803, "share_of_its_oxygens_on_Si": 0.11, "share_of_its_oxygens_on_Hf": 0.33}, "P": {"effective_coordination_number": 3.87, "oxygen_bond_angstrom": 1.536, "share_of_its_oxygens_on_Si": 0.1, "share_of_its_oxygens_on_Hf": 0.38}}, "Si_O_Si_bridges": 45, "oxygens_on_one_Si": 5, "O_O_bonds": 0}, "structure_from_the_learned_potentials": {"cell_angstrom": [10.5, 10.5, 30.0], "elements": "Si Si O O Si O Si O O O O O Si O O O Si O O O O Si O O Si O O O O O Si O O O O O O Si O O Si O O O Si O O O O O O Si O Si O O O Si O Si Si O Si Si Si Si Si O Si O Si O O O O Hf O Hf O O Hf O O Hf Hf Hf O Hf Hf O Hf O O O O O O O O Hf Hf O O O Hf Hf O Hf O O O O O Hf O O Hf Hf O O O Hf O O O O O Hf O O O Hf Hf O O O O Hf Hf Hf O O O O P O O Ge O P O O O O O O P P O O O O O O P O Ge O O P O", "tags": "111011001010100101001111001110011000111011100111001000000111101000000110222122221111121121111222212122212212221121122211112111211122212211212121111111111111111111111111111", "positions_angstrom": [[9.435, 7.937, 11.752], [9.131, 5.239, 12.692], [9.295, 7.691, 10.126], [8.092, 8.083, 7.809], [0.18, 2.742, 9.09], [8.075, 8.244, 12.631], [3.524, 4.917, 7.834], [3.116, 3.634, 6.89], [1.882, 9.906, 10.516], [4.098, 6.416, 5.342], [3.968, 3.199, 11.349], [0.769, 2.7, 5.913], [1.189, 10.179, 11.975], [2.774, 8.664, 6.312], [2.64, 6.227, 7.475], [7.735, 1.582, 9.724], [5.498, 5.743, 5.974], [10.353, 2.915, 10.554], [1.29, 6.825, 5.386], [4.812, 10.078, 5.906], [4.06, 8.359, 10.192], [4.398, 4.584, 10.61], [10.039, 6.546, 12.346], [4.101, 0.442, 10.938], [6.309, 0.128, 6.1], [5.06, 5.32, 7.481], [5.451, 8.226, 12.385], [4.264, 5.971, 11.41], [3.346, 4.615, 9.376], [6.863, 2.955, 7.544], [2.055, 2.389, 6.869], [5.167, 2.007, 9.286], [2.214, 9.797, 13.237], [10.346, 6.828, 7.728], [1.585, 2.335, 8.428], [8.13, 5.674, 8.822], [10.214, 1.903, 14.432], [7.49, 1.23, 11.308], [6.136, 1.982, 11.779], [6.619, 6.899, 5.918], [10.094, 2.228, 12.801], [0.786, 1.222, 12.238], [6.388, 6.985, 10.313], [3.594, 10.123, 8.341], [2.75, 7.057, 6.081], [8.031, 5.144, 11.487], [5.952, 4.466, 10.083], [7.108, 10.16, 11.388], [6.418, 1.572, 5.341], [9.166, 7.465, 5.487], [8.686, 1.611, 12.286], [3.431, 10.082, 6.735], [10.021, 4.987, 5.976], [7.791, 7.989, 6.201], [2.642, 0.963, 6.371], [6.151, 4.342, 5.367], [6.517, 0.387, 7.686], [5.0, 7.383, 11.093], [10.416, 9.19, 12.029], [3.418, 9.828, 9.952], [4.803, 1.892, 10.874], [9.66, 3.036, 7.896], [7.159, 5.549, 10.171], [9.029, 7.041, 8.648], [10.364, 6.546, 6.117], [6.956, 3.012, 5.91], [6.589, 1.735, 8.571], [8.534, 3.008, 5.514], [9.867, 3.431, 6.322], [9.985, 3.875, 12.875], [6.724, 9.184, 12.631], [7.341, 9.453, 5.648], [6.022, 7.293, 24.653], [8.414, 9.042, 22.645], [3.214, 0.292, 24.6], [3.058, 5.352, 20.512], [5.693, 2.042, 22.842], [9.831, 0.289, 23.131], [6.021, 0.293, 24.653], [3.164, 9.043, 22.643], [8.092, 8.995, 16.904], [9.707, 0.155, 20.996], [1.376, 8.862, 19.837], [3.417, 2.072, 20.448], [0.21, 3.847, 19.259], [7.165, 9.042, 24.23], [1.352, 7.661, 17.513], [8.181, 2.116, 20.519], [4.58, 7.292, 23.126], [9.532, 5.532, 19.088], [3.201, 9.268, 20.516], [9.915, 1.947, 19.006], [1.986, 0.676, 20.206], [5.693, 5.542, 22.841], [3.164, 2.043, 22.644], [0.772, 0.289, 24.656], [3.164, 5.546, 22.644], [4.348, 3.795, 21.016], [8.462, 3.793, 24.605], [8.072, 5.519, 20.58], [1.917, 5.539, 24.231], [6.021, 3.793, 24.654], [0.442, 9.041, 22.843], [7.425, 7.541, 15.517], [7.167, 5.542, 24.231], [1.917, 2.04, 24.231], [6.331, 9.947, 16.528], [7.166, 2.041, 24.231], [0.772, 3.79, 24.659], [3.212, 3.792, 24.599], [4.152, 7.263, 20.905], [2.624, 3.058, 16.206], [8.414, 2.043, 22.646], [5.508, 7.458, 19.187], [9.181, 0.22, 16.784], [3.214, 7.293, 24.602], [9.829, 7.29, 23.131], [4.581, 3.793, 23.127], [7.276, 0.377, 20.326], [9.642, 3.78, 20.992], [4.314, 8.978, 18.964], [0.312, 7.184, 19.32], [0.442, 5.54, 22.844], [0.222, 3.583, 17.045], [1.611, 5.174, 18.401], [9.468, 7.361, 20.955], [0.441, 2.041, 22.846], [10.339, 1.7, 16.326], [7.131, 3.743, 20.702], [4.385, 0.372, 21.038], [0.773, 7.29, 24.656], [1.918, 9.039, 24.23], [9.83, 3.79, 23.132], [1.915, 3.527, 20.3], [8.463, 7.292, 24.606], [8.463, 0.291, 24.604], [7.141, 8.537, 18.605], [8.106, 9.02, 20.453], [4.581, 0.294, 23.128], [0.282, 0.07, 19.381], [5.692, 9.043, 22.84], [9.526, 8.978, 18.85], [8.414, 5.544, 22.646], [4.008, 0.981, 15.947], [0.718, 7.45, 16.158], [6.208, 10.138, 13.878], [5.488, 4.401, 17.123], [1.697, 4.658, 16.718], [8.446, 5.611, 14.14], [7.021, 4.558, 17.626], [1.645, 0.935, 17.034], [1.434, 6.376, 20.654], [4.168, 5.697, 18.768], [5.239, 6.968, 17.086], [6.898, 7.28, 20.744], [1.418, 8.414, 15.118], [4.515, 5.663, 17.239], [7.274, 6.084, 15.074], [7.634, 3.266, 18.008], [6.899, 5.609, 18.75], [9.778, 7.876, 16.193], [2.822, 7.306, 13.302], [0.865, 5.952, 15.713], [5.956, 5.656, 14.608], [3.032, 1.719, 16.903], [3.83, 8.982, 14.98], [5.156, 10.097, 15.325], [7.755, 5.21, 16.413], [3.605, 1.965, 18.294], [2.64, 8.526, 14.064], [3.33, 5.463, 16.333]]}, "structure_after_r2SCAN": {"cell_angstrom": [10.5, 10.5, 30.0], "elements": "Si Si O O Si O Si O O O O O Si O O O Si O O O O Si O O Si O O O O O Si O O O O O O Si O O Si O O O Si O O O O O O Si O Si O O O Si O Si Si O Si Si Si Si Si O Si O Si O O O O Hf O Hf O O Hf O O Hf Hf Hf O Hf Hf O Hf O O O O O O O O Hf Hf O O O Hf Hf O Hf O O O O O Hf O O Hf Hf O O O Hf O O O O O Hf O O O Hf Hf O O O O Hf Hf Hf O O O O P O O Ge O P O O O O O O P P O O O O O O P O Ge O O P O", "tags": "111011001010100101001111001110011000111011100111001000000111101000000110222122221111121121111222212122212212221121122211112111211122212211212121111111111111111111111111111", "positions_angstrom": [[9.603, 7.818, 11.67], [9.396, 5.044, 12.416], [9.378, 7.748, 10.055], [8.092, 8.083, 7.809], [0.16, 2.655, 9.079], [8.23, 8.073, 12.522], [3.524, 4.917, 7.834], [3.116, 3.634, 6.89], [1.987, 9.772, 10.557], [4.098, 6.416, 5.342], [4.018, 3.093, 11.338], [0.769, 2.7, 5.913], [1.322, 10.052, 12.026], [2.774, 8.664, 6.312], [2.64, 6.227, 7.475], [7.748, 1.553, 9.697], [5.498, 5.743, 5.974], [10.323, 2.642, 10.534], [1.29, 6.825, 5.386], [4.812, 10.078, 5.906], [4.179, 8.252, 10.094], [4.447, 4.465, 10.578], [10.269, 6.361, 12.016], [4.2, 0.305, 10.932], [6.309, 0.128, 6.1], [5.06, 5.32, 7.481], [5.575, 8.126, 12.318], [4.357, 5.832, 11.393], [3.369, 4.557, 9.367], [6.863, 2.955, 7.544], [2.055, 2.389, 6.869], [5.168, 1.953, 9.292], [2.344, 9.712, 13.316], [10.346, 6.828, 7.728], [1.585, 2.335, 8.428], [8.13, 5.674, 8.822], [10.096, 1.728, 14.399], [7.549, 1.117, 11.264], [6.19, 1.829, 11.773], [6.619, 6.899, 5.918], [10.152, 2.056, 12.777], [0.893, 1.083, 12.281], [6.453, 6.857, 10.335], [3.594, 10.123, 8.341], [2.75, 7.057, 6.081], [8.201, 4.905, 11.326], [5.998, 4.342, 10.042], [7.248, 10.026, 11.288], [6.418, 1.572, 5.341], [9.166, 7.465, 5.487], [8.745, 1.478, 12.238], [3.431, 10.082, 6.735], [10.021, 4.987, 5.976], [7.791, 7.989, 6.201], [2.642, 0.963, 6.371], [6.151, 4.342, 5.367], [6.517, 0.387, 7.686], [5.039, 7.265, 11.076], [10.576, 9.033, 12.081], [3.5, 9.715, 9.934], [4.847, 1.778, 10.884], [9.66, 3.036, 7.896], [7.199, 5.426, 10.148], [9.029, 7.041, 8.648], [10.364, 6.546, 6.117], [6.956, 3.012, 5.91], [6.589, 1.735, 8.571], [8.534, 3.008, 5.514], [9.867, 3.431, 6.322], [10.216, 3.697, 12.76], [6.892, 9.027, 12.523], [7.341, 9.453, 5.648], [6.461, 6.523, 24.269], [8.853, 8.272, 22.262], [3.653, -0.478, 24.216], [3.506, 4.65, 20.135], [6.132, 1.273, 22.458], [10.27, -0.481, 22.747], [6.46, -0.477, 24.269], [3.604, 8.274, 22.259], [8.371, 8.428, 16.654], [10.148, -0.507, 20.526], [1.69, 8.283, 19.381], [3.777, 1.348, 20.096], [0.675, 3.166, 19.016], [7.604, 8.272, 23.846], [1.648, 7.065, 17.149], [8.629, 1.238, 20.214], [5.019, 6.523, 22.742], [9.994, 4.811, 18.804], [3.509, 8.538, 20.148], [10.111, 1.394, 18.61], [2.311, 0.036, 19.733], [6.132, 4.772, 22.457], [3.603, 1.274, 22.26], [1.211, -0.481, 24.272], [3.603, 4.776, 22.26], [4.784, 3.054, 20.631], [8.901, 3.024, 24.221], [8.474, 4.663, 20.186], [2.356, 4.77, 23.847], [6.46, 3.024, 24.271], [0.881, 8.271, 22.459], [7.565, 7.268, 15.152], [7.606, 4.772, 23.847], [2.356, 1.27, 23.847], [6.575, 9.502, 16.402], [7.605, 1.272, 23.847], [1.211, 3.021, 24.275], [3.652, 3.022, 24.215], [4.662, 6.499, 20.552], [2.909, 2.565, 15.847], [8.853, 1.274, 22.263], [5.886, 6.747, 18.836], [9.517, -0.415, 16.685], [3.653, 6.523, 24.218], [10.268, 6.52, 22.747], [5.02, 3.024, 22.743], [7.649, -0.444, 20.034], [10.052, 3.045, 20.676], [4.592, 8.175, 18.592], [0.762, 6.493, 19.017], [0.881, 4.771, 22.46], [0.642, 3.116, 16.863], [2.085, 4.595, 18.172], [9.936, 6.642, 20.612], [0.88, 1.271, 22.462], [9.93, 1.52, 16.309], [7.595, 2.881, 20.158], [4.717, -0.391, 20.64], [1.212, 6.52, 24.272], [2.357, 8.269, 23.846], [10.269, 3.02, 22.748], [2.318, 2.885, 20.113], [8.902, 6.523, 24.222], [8.902, -0.479, 24.22], [7.455, 7.868, 18.301], [8.541, 8.236, 20.104], [5.02, -0.476, 22.744], [0.635, -0.582, 18.783], [6.131, 8.273, 22.456], [9.872, 8.228, 18.472], [8.853, 4.775, 22.262], [4.074, 0.408, 15.72], [0.986, 6.85, 15.813], [6.425, 9.94, 13.808], [5.935, 3.728, 16.531], [2.096, 4.118, 16.444], [8.765, 5.544, 13.817], [7.478, 3.933, 16.95], [1.664, 0.59, 16.83], [2.039, 5.928, 20.358], [4.694, 4.88, 18.384], [5.708, 6.271, 16.761], [7.37, 6.438, 20.307], [1.66, 7.834, 14.784], [4.962, 4.97, 16.851], [7.511, 5.822, 14.667], [8.177, 2.603, 16.828], [7.428, 4.63, 18.285], [10.031, 7.226, 15.842], [3.014, 7.368, 12.732], [1.218, 5.354, 15.387], [6.252, 5.3, 14.143], [3.093, 1.218, 16.622], [4.068, 8.528, 14.755], [5.366, 9.68, 15.214], [8.064, 4.939, 15.954], [3.77, 1.505, 17.966], [2.846, 8.307, 13.814], [3.728, 4.892, 15.998]]}, "run_times": ["melt and quench of 2 cells with the learned potential PET-MAD, 64 runs (171 atoms): 2,592 to 8,457 s each on 4 vCPUs (AMD EPYC, Intel Xeon).", "r²SCAN relaxation, 127 runs (171 atoms): 116 to 1,870 s each on 16 vCPUs (AMD EPYC, Intel Xeon).", "HSE06 single point, 4 runs (171 atoms): 499 to 594 s each on 16 vCPUs (AMD EPYC)."]}